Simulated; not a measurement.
{"material": "amorphous Si₆₉Y₃₁ oxynitride with 20% N", "nominal_atomic_percent": {"N": 12.53, "O": 50.12, "Si": 25.77, "Y": 11.58}, "how_its_cells_were_made": "The learned potential PET-MAD-S 1.6 cooled 6 melts of about 100 atoms (starting temperature 3600 to 4200 K) at 80 to 92 K/ps, with its pressure corrected to DFT's, to 45% of their starting temperature, and then to 300 K in a few ps. VASP, in r²SCAN+rVV10 without spin, then relaxed each glass's atoms and volume at 0 K. Springs kept the hot anions from pairing. So fast a quench leaves more disorder than a real glass has, and the composition may really crystallise or unmix.", "cell": "Number 6 of 6. One cell's values scatter about the glass's.", "atoms_in_the_cell": {"N": 13, "O": 49, "Si": 26, "Y": 11}, "structure": {"method": "A learned potential's quench, last relaxed in r²SCAN+rVV10 by our DFT code.", "cubic_cell_side_angstrom": 10.841, "positions_angstrom": {"N": [[1.88, 2.29, 6.61], [8.64, 4.03, 0.42], [9.22, 0.62, 0.1], [4.61, 1.63, 8.13], [6.58, 6.37, 7.08], [3.02, 2.49, 10.41], [9.51, 1.0, 8.37], [7.13, 2.22, 9.67], [0.63, 3.15, 9.06], [7.83, 7.75, 9.01], [3.37, 5.19, 1.62], [0.5, 10.5, 6.6], [10.43, 7.85, 4.31]], "O": [[8.51, 1.19, 2.71], [6.0, 0.02, 2.07], [10.06, 3.13, 6.78], [5.71, 8.89, 0.26], [7.97, 6.77, 4.32], [1.46, 8.62, 2.72], [6.38, 9.12, 7.08], [1.75, 7.88, 8.76], [5.92, 4.43, 0.13], [2.02, 6.36, 3.87], [3.11, 0.31, 6.07], [4.87, 3.94, 3.49], [1.26, 9.51, 0.25], [10.23, 5.56, 1.96], [7.45, 9.23, 3.95], [6.46, 1.86, 3.98], [10.72, 9.65, 9.11], [10.67, 7.34, 10.59], [9.69, 9.86, 2.4], [1.35, 4.92, 7.2], [3.59, 9.82, 1.62], [7.94, 4.35, 2.97], [4.34, 6.38, 9.93], [0.83, 3.73, 0.67], [9.08, 1.2, 5.52], [4.34, 5.31, 6.13], [2.47, 2.48, 2.65], [8.87, 9.57, 7.15], [4.71, 0.51, 10.68], [2.16, 5.24, 9.97], [2.14, 8.45, 5.41], [8.69, 5.19, 8.55], [1.14, 0.67, 4.25], [5.75, 3.99, 7.98], [4.17, 7.83, 7.32], [8.13, 6.59, 1.28], [0.33, 1.01, 1.75], [7.37, 2.12, 7.12], [10.06, 5.18, 4.82], [5.51, 7.7, 5.02], [9.19, 6.95, 6.65], [4.54, 2.46, 5.63], [0.07, 2.91, 3.5], [6.54, 2.4, 1.41], [7.33, 10.47, 9.13], [6.61, 4.07, 5.46], [5.86, 7.19, 2.66], [2.51, 0.2, 9.04], [2.6, 7.51, 0.63]], "Si": [[2.31, 8.89, 1.37], [7.14, 3.37, 0.13], [6.88, 1.29, 2.52], [6.76, 7.79, 3.88], [3.7, 1.19, 9.57], [8.15, 6.52, 7.86], [6.2, 2.45, 8.24], [7.58, 9.18, 8.19], [8.65, 5.07, 1.75], [5.6, 3.08, 4.6], [9.45, 6.64, 5.06], [5.83, 4.93, 6.65], [10.16, 10.35, 7.74], [0.72, 8.45, 9.87], [3.23, 6.06, 0.22], [8.99, 1.88, 6.99], [9.58, 0.44, 1.68], [1.3, 7.81, 4.22], [5.64, 7.74, 6.65], [0.78, 3.44, 7.39], [1.79, 3.61, 10.22], [1.47, 0.78, 5.84], [8.24, 0.88, 9.64], [3.59, 1.79, 6.72], [5.05, 10.16, 0.9], [1.09, 1.76, 3.02]], "Y": [[0.57, 1.01, 10.15], [6.38, 6.9, 10.78], [9.9, 7.77, 1.88], [4.31, 3.22, 1.42], [9.3, 9.97, 4.68], [3.04, 6.03, 7.95], [1.23, 4.63, 2.68], [9.02, 3.37, 4.48], [10.18, 5.05, 10.06], [2.59, 9.34, 7.3], [4.25, 6.06, 3.7]]}}, "density": {"method": "The volume that VASP's r²SCAN+rVV10 gave after the learned potential's quench.", "known_error": "It was 4% from the measured density (root mean square) in 45 oxide glasses and dense films.", "g_per_cm3": 3.48}, "thermal_conductivity": {"method": "Calculated by the harmonic theory of Allen and Feldman, in r²SCAN+rVV10 without spin, by our plane-wave PAW DFT code. That relaxed the cell's atoms again at its volume, to 0.003 eV/Å, and found its force constants by perturbation theory, at 500 eV and Γ. They were interpolated to 4×4×4 wavevectors, with the long-ranged forces of the Born charges. A mode's diffusivity sums its couplings to the others by the heat flux, and we gave that sum's delta function a Gaussian's standard deviation of 1.4 meV, which is four spacings of the lower half of the modes. The modes have Bose–Einstein statistics, and the structure is frozen at every temperature. Anharmonicity, the long free paths of sound waves, any electrons' heat and a film's interfaces are left out.", "known_error": "It usually reads low, and it failed its check on films. For about 55 bulk oxide glasses at room temperature, it gave a median 0.8 of the measured value, and 0.65 to 1.1 for eight in ten. About a quarter of those were measured as diffusivities, which we multiplied by our own heat capacities. For 19 oxide and nitride films the median was 0.8 too, but that range was 0.5 to 1.6, and it predicted the changes between one laboratory's films no better than assuming none. In–Zn and In–Ga–Zn oxides read 0.45 to 0.75, and no oxide of Hf or Zr could be checked. Other temperatures are nearly unchecked, and the cold values can be much lower still, as Si₃N₄'s was at 100 K.", "at_300_k_w_per_m_k": 0.829, "along_x_y_and_z_at_300_k_w_per_m_k": [0.858, 0.769, 0.86], "by_temperature_w_per_m_k": {"100 K": 0.412, "150 K": 0.574, "200 K": 0.687, "250 K": 0.768, "300 K": 0.829, "400 K": 0.911, "500 K": 0.962, "600 K": 0.995}}, "dielectric_response": {"method": "Perturbation theory in r²SCAN+rVV10 by our DFT code, on a shifted 2×2×2 mesh, with the ions' part from the harmonic modes at Γ. One soft mode can dominate that part in a cell.", "known_error": "These weren't themselves checked against measurements. In 356 oxide cells both constants were a median 2% above those of a method in VASP, whose static constant erred by about 25% against measured oxides. That one was 1.6 to 1.8 times too high for five of nine films with much La or Zr, and only 0.4 to 0.6 of the four highest measured constants, those of Nb₂O₅, SrTa₂O₆, LaLuO₃ and a bismuth borate.", "electronic_dielectric_constant": 3.12, "static_dielectric_constant": 8.88, "mean_born_charges_e": {"N": -2.24, "O": -1.94, "Si": 3.23, "Y": 3.67}}, "run_times": ["r²SCAN+rVV10 relaxation, perturbation theory with a field and Allen–Feldman sums in our DFT code (99 atoms): 433 s on 16 vCPUs (AMD EPYC)."]}